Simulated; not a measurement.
{"formula": "Ni7GaGe2", "space_group": "I4/mmm", "property": "plasma frequency and Fermi velocity", "method": {"name": "r²SCAN", "program": "The DFT code and BoltzTraP2 26.3.1", "known_error": "In our tests on 28 metals, its plasma frequencies missed the measured ones by 13% in the median and were mostly too high, most of all in the magnets Fe and FeSn, at 1.7 and 2.6 times the measured."}, "notes": ["BoltzTraP2 interpolated the bands from 180 irreducible k-points. The sums over the Fermi surface are at 300 K, without spin–orbit coupling. The plasma frequency is Drude's, unscreened. All electrons are taken to have one mean free path λ, which isn't calculated. Correlations that make electrons heavier are left out."], "structure": {"cell": {"a": 3.701, "c": 17.95}, "sites": [["Ni", "2a", 0, 0, 0], ["Ni", "4d", 0, 0.5, 0.25], ["Ni", "8g", 0, 0.5, 0.0919], ["Ga", "2b", 0, 0, 0.5], ["Ge", "4e", 0, 0, 0.1702]], "relaxed_in": "r²SCAN", "starting_structure": "a calculated one from the Alexandria database"}, "values": {"plasma_frequency_eV": 3.56, "rms_fermi_velocity_1e5_m_per_s": 3.84, "resistivity_times_mean_free_path_1e-16_ohm_m2": 15.8, "lowest_plasma_frequency_eV": 3.36, "highest_plasma_frequency_eV": 3.94, "resistivity_times_mean_free_path_along_best_axis_1e-16_ohm_m2": 12.3, "resistivity_times_mean_free_path_along_worst_axis_1e-16_ohm_m2": 18.5}, "ground_state": {"method": "r²SCAN", "program": "dft", "energy_above_hull_meV_per_atom": 90, "magnetic_order": "none"}, "notes_on_the_results": {"notes": ["The plasma frequency is 3.36 eV in the ab plane and 3.94 along c, with a root mean square of 3.56. On their own k-mesh, these sums have 0.41 states per eV and atom at the Fermi level.", "The resistivity times λ is 18.5 × 10⁻¹⁶ Ω m² in the ab plane and 12.3 along c, with a harmonic mean of 15.8."]}, "run_times": {"this_property": ["r²SCAN single point with band energies (10 atoms, 512 k-points, bands at 72 k-points): 41 s on 4 vCPUs (AMD EPYC).", "r²SCAN single point with band energies, 2 runs (10 atoms, 512 k-points): 13 s (bands at 180 k-points) and 29 s (bands at 320 k-points) on 16 vCPUs (Intel Xeon).", "BoltzTraP2, band interpolation and Boltzmann transport, 2 runs (10 atoms, 11 bands): 5 s (72 irreducible k-points) and 9 s (180 irreducible k-points) on 4 vCPUs (AMD EPYC).", "Together these used 15 vCPU-minutes."]}}